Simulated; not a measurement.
{"formula": "SrLaInO4", "space_group": "Pca2_1", "property": "point defect", "of": {"defect": "La vacancy"}, "method": {"name": "r²SCAN supercell at one k-point, searched from several starting structures in PBEsol, corrected for its size, and set against HSE06's band edges", "program": "VASP 6.6.1, with our DFT code for the band edges and the permittivity, and pydefect 0.10.1 for the correction", "known_error": "This sort of defect wasn't checked systematically, but donors' levels deeper than 0.1 eV were 0.4 eV from measured ones on average, and anion vacancies' 0.6 eV, and localised holes were up to 0.8 eV too deep; formation energies were 0.5 eV off for Schottky and Frenkel pairs, nearly all in halides, and a like calculation of neutral oxygen vacancies was 0.8 eV off."}, "notes": ["Charges from +3 to −3 were calculated, in a supercell of 112 atoms whose images lie 11.9 Å apart. There, at one mean-value k-point, away from Γ, VASP relaxed 55 defect structures with PBEsol, and then, with r²SCAN, the best at each charge that the defect held. A relaxation stops, often at its first step in the second functional, once it is predicted to gain under 4 meV more in the first or 8 meV in the second, and that gain is counted. One that runs out of steps may have up to 50 meV left. The size correction (after Kumagai and Oba) uses a static permittivity of 17.6 to 17.9 by axis.", "The remaining notes are on the crystal's structure and ground state.", "The gap in r²SCAN is typically 20 to 30% too narrow, by our tests."], "caution": "Some of these results are doubtful; see the notes after them.", "values": {"host_band_gap_eV": 4.31, "stable_charges": null, "transition_levels": [{"charges": "+3/+1", "above_valence_band_eV": 0.1, "below_conduction_band_eV": 4.21}, {"charges": "+1/0", "above_valence_band_eV": 0.84, "below_conduction_band_eV": 3.47}, {"charges": "0/-1", "above_valence_band_eV": null, "below_conduction_band_eV": null}, {"charges": "-1/-2", "above_valence_band_eV": null, "below_conduction_band_eV": null}, {"charges": "-2/-3", "above_valence_band_eV": 1.31, "below_conduction_band_eV": 3.0, "kind": "hole localised at the defect"}], "formation_energy_with_fermi_level_at_valence_band_top_eV": {"+3": 3.43, "+1": 3.63, "0": 4.46, "-1": null, "-2": 6.19, "-3": 7.5}, "formation_energy_with_fermi_level_in_mid_gap_eV": 1.03, "growth_for_these_energies": {"favours_the_defect": "most", "chemical_potentials_from_elements_at_0_K_eV": {"La": -7.56}, "in_equilibrium_with": ["the phases into which the crystal would decompose, in its place", "O₂ gas at 1000 K and 1 bar", "solid La₂O₃ from the Materials Project"]}, "opposite_growth": {"chemical_potentials_from_elements_at_0_K_eV": {"La": -4.33}, "in_equilibrium_with": ["the phases into which the crystal would decompose, in its place", "elemental In", "solid La₂O₃ from the Materials Project", "solid SrO from the Materials Project", "solid SrIn₂O₄ from the Materials Project"], "adds_to_formation_energy_eV": 3.22}, "unpaired_electrons": {"+3": 0, "+1": 0, "0": 1, "-1": 0, "-2": 1, "-3": 0}, "capture_of_a_carrier": {"charge_before": -2, "captures": "electron", "zero_phonon_line_eV": 3.0, "relaxation_energy_eV": 1.19, "mean_phonon_energy_meV": 47, "huang_rhys_factor": 25.4, "classical_barrier_to_nonradiative_capture_eV": 0.69, "emission_peak_if_radiative_eV": 1.81, "emission_width_at_300_K_eV": 0.66}}, "structure": {"cell": {"a": 12.557, "b": 5.945, "c": 5.86}, "sites": [["Sr", "4a", 0.1477, 0.2067, 0], ["La", "4a", 0.146, 0.6932, 0.4808], ["In", "4a", 0.0005, 0.2461, 0.4895], ["O", "4a", 0.0281, 0.46, 0.7804], ["O", "4a", 0.0324, 0.9511, 0.69], ["O", "4a", 0.1696, 0.3008, 0.4138], ["O", "4a", 0.1744, 0.7756, 0.0823]], "relaxed_in": "r²SCAN", "starting_structure": "a calculated one from the Materials Project"}, "ground_state": {"method": "r²SCAN", "program": "our DFT code", "energy_above_hull_meV_per_atom": 35, "magnetic_order": "none"}, "notes_on_the_results": {"notes": ["Aligned by the mean electrostatic potential, HSE06's valence-band top lies 0.64 eV below r²SCAN's, and its conduction-band bottom 0.17 eV above r²SCAN's, whose gap is 3.50 eV with the supercell's settings. Unless it is said below, a deep level stays put while those edges move, so its depth changes by that edge's shift.", "The level (+3/+1) takes more than one electron at once, and there the charge +2 lies at most 0.10 eV higher (which is what a free hole adds to the charge of +1), so the size of any negative U isn't known. The charges' crossing (0/−3) lies 1.01 eV above the valence-band top. At the level (−2/−3) the hole is localised on a pair of O that were 2.82 Å apart. Its energy is taken from the orbital that it empties, in the distorted cell with that orbital filled, since r²SCAN would spread it out, and moves with the valence-band top from r²SCAN to HSE06.", "At a charge of −3, its 6 nearest O (at first 2.38 to 2.68 Å away) move by 0.1 to 0.8 Å outwards. At a charge of 0, with one unpaired electron and 90% of the atoms' spin on two O, one O atom nearby moves 2.5 Å, into the empty site, and then has 1 O at 1.36 Å. At a charge of +1, one O atom nearby moves 2.4 Å, into the empty site, and then has 2 O at 1.49 Å. At a charge of +3, one O atom nearby moves 2.5 Å, into the empty site, and then has 2 O at 1.44 to 1.49 Å, while one other O atom moves 1.5 Å, and 4 atoms have between them formed 3 O–O bonds of 1.42 to 1.49 Å. At a charge of −2 the defect has the localised hole. It is shared by two O, which close from 2.82 to 2.47 Å and hold 59% and 25% of its orbital.", "At a charge of −1 it or the atoms near it can rearrange, but the best such structure that was found misses being stable by 0.54 eV where it comes nearest: one O atom nearby moves 1.2 Å, and then has 1 O at 1.54 Å, while 2 other O atoms move 0.7 Å.", "These energies put the crystal 35 meV per atom above its competing phases of other formulas, so it is taken as level with them, which narrows the chemical potentials' range or fixes them.", "At a charge of −2 the defect can capture an electron from the conduction-band bottom, which frees 3.00 eV. The atoms then move, by 4.4 amu^½ Å in mass-weighted distance, and give 1.19 eV to phonons, so the emission peaks at 1.81 eV. Of that relaxation, 0.32 eV is the correction for the cell's size, mostly for the ions' polarisation beyond it. The motion and its forces are only those within the cell. By the forces that set off that motion, the phonons' mean energy is 47 meV, and so the Huang–Rhys factor is 25. That makes the band 0.56 eV wide at half its height in the cold, and 0.66 eV at 300 K. The two states' parabolas cross 0.69 eV up, which is the classical barrier to capture without light. Any error in HSE06's gap passes into these energies. Stiff modes rule the phonons' mean energy, so the Huang–Rhys factor is a lower bound. In our tests in GaN, this method's emission peaks were 0.15 to 0.9 eV too low.", "At a charge of −1 or above, the vacancy's holes can bond the anions around it in many ways. So further starting structures brought those anions together, or moved one towards the empty site. The most promising new structures, if any, were also relaxed in r²SCAN, and count where it finds them clearly lower. A still lower one isn't ruled out. That near the valence-band top, and at so high a charge, (+3/+1) may not lie in the gap at all, given the error of the correction for the cell's size.", "The closed shell at a charge of −1 came out unstable beside a stable open one, from whose structure it wasn't started. So a lower form or spin of it may have been missed, and its energy and levels aren't settled. By this method a hole also traps itself in the perfect crystal, by 0.48 eV, so no more than the rest of its depth binds it to the defect.", "These numbers aren't settled, and are only for information. The charges that came out stable are +3, +1, 0, −2 and −3. With the Fermi level at the valence-band top, the formation energy came out at 5.86 eV at a charge of −1. Counted from the valence-band top, the runs put the level (0/−2) at 0.86 eV.", "O₂ is taken as no richer than at 1000 K and 1 bar, and all else is at 0 K. With the Fermi level less than 1.81 eV below the conduction-band bottom its energy is below zero, so it would form until it had pushed the Fermi level back.", "The level (+3/+1) lies inside r²SCAN's own valence band, and would leave the gap if it moved with that edge to HSE06's. By this method, the last hole at a charge of +3 is bound hardly more deeply, if at all, than one that traps itself in the perfect crystal, which gains 0.48 eV with its self-interaction avoided. So it may belong or pass to the host, and that charge may not be stable. Only the nearest neighbours are listed, so longer bonds may be left out. HSE06 often makes so wide a gap too narrow, by a few tenths of an eV or, in the widest, by over 2 eV, so levels may lie further from one edge or both than is given, and one just inside the true gap may be missed. The edges' error also passes into the formation energies of charged states, and of those with a shallow or localised carrier."]}, "run_times": {"this_property": ["Our DFT code, r²SCAN single point (28 atoms, 24 k-points): 27 s on 4 vCPUs (Intel Xeon 6975P-C).", "Our DFT code, HSE06 single point with band energies (28 atoms, 18 k-points, bands at 1 k-point): 2.5 min on 16 vCPUs (AMD EPYC).", "Our DFT code, r²SCAN single point with band energies (28 atoms, 75 k-points, bands at 4 k-points): 16 s on 4 vCPUs (AMD EPYC 9R05).", "Our DFT code, r²SCAN DFPT Γ-point phonons, permittivity and Born charges with their ground state (28 atoms, 24 k-points, further k-points of its own for the field's response): 7.1 min on 4 vCPUs (Intel Xeon 6975P-C).", "pydefect, finite-size charge corrections, 69 runs: 2 to 5 s each on 4 vCPUs, summing to 3.0 min.", "Its runs, timed or not, include those on the perfect crystal, and any on an element, but not those behind its hull of competing phases."]}}